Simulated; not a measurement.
{"formula": "Ca3MnN3", "space_group": "P6_3/m", "property": "Bader charges", "method": {"name": "r²SCAN, with Bader's analysis of the density", "program": "our DFT code", "known_error": "In our tests on over 100 crystals, our DFT code's and VASP's mean charges of an element differed by 0.01 e in the median, and by about 0.3 e at most, in perchlorates, where our DFT code's match a calculation with all the electrons."}, "notes": ["A Bader charge is not an oxidation state: in a salt it's usually smaller, and in an alloy it also counts how the atoms share the space.", "Our own script averages the atoms' charges, and gives any maximum of the density on a bond between two like atoms of a non-metal or metalloid to those atoms.", "The remaining notes are on the crystal's structure and ground state.", "r²SCAN can choose the wrong magnetic order, or give one to a crystal that really has none."], "caution": "The crystal's structure or ground state is in some doubt; see the notes after the results.", "values": {"mean_charges_e": {"Ca": 1.44, "Mn": 0.79, "N": -1.7}, "mean_basin_volumes_Å3": {"Ca": 13.4, "Mn": 14.7, "N": 18.8}}, "structure": {"cell": {"a": 7.161, "c": 5.005}, "sites": [["Ca", "6h", 0.3665, 0.0947, 0.25], ["Mn", "2c", "1/3", "2/3", 0.25], ["N", "6h", 0.1118, 0.7116, 0.25]], "relaxed_in": "r²SCAN", "starting_structure": "a calculated one from the Open Quantum Materials Database"}, "ground_state": {"method": "r²SCAN", "program": "our DFT code", "energy_above_hull_meV_per_atom": 24, "magnetic_order": "antiferromagnetic"}, "notes_on_the_results": {"notes": ["The remaining notes are on the crystal's structure and ground state.", "The crystal lies 24 meV per atom above another structure of this formula, one from the Materials Project in space group Cmcm.", "Calculated moments can open a gap as narrow as this crystal's in one that is really a metal, as r²SCAN's do in TaSe₂, though a real gap may also be wider."]}, "run_times": {"this_property": ["Our DFT code, r²SCAN single point with Bader charges (14 atoms, 216 k-points, spin-polarised): 25 s on 16 vCPUs (AMD EPYC)."]}}